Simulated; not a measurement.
{"formula": "MnTe", "space_group": "Pnma", "property": "relaxed structure and formation energy", "method": {"name": "r²SCAN+rVV10", "program": "dft"}, "notes": ["A learned potential took the relaxation's first steps, and DFT finished it. No distortion of lower symmetry was looked for, except any that an order of spins or orbitals brings, so the crystal may be unstable against one.", "The values with spin–orbit coupling rest on a further run, with no atom moved and the spins started along c. All the others leave it out.", "The hull is built from a list of measured and predicted phases of these elements, in the same method. Most of those were relaxed by a learned potential and then loosely by DFT, which in a few left the potential's cell as it was.", "In our tests the cohesive energies of 22 transition metals missed by 0.4 eV per atom on average, and a compound carries its elements' errors in proportion.", "The formation energy is relative to antiferromagnetic δ-Mn (lower in r²SCAN+rVV10 than its usual form) and trigonal Te.", "Without a U, the gap in r²SCAN+rVV10 of a compound with moments on an open d shell can be several times too narrow.", "With spin–orbit coupling a gap in r²SCAN+rVV10 is usually too narrow, so it needn't be nearer the real one than the gap without.", "r²SCAN+rVV10 can choose the wrong magnetic order, or give one to a crystal that really has none."], "caution": "Some of these results are doubtful; see the notes after them.", "structure": {"cell": {"a": 7.043, "b": 4.513, "c": 7.493}, "sites": [["Mn", "4c", 0.1231, 0.25, 0.0955], ["Te", "4c", 0.2387, 0.25, 0.4426]], "relaxed_in": "r²SCAN+rVV10", "before_relaxation": {"source": "a calculated one from the Materials Project", "space_group": "P2_1/m", "cell": {"a": 7.147, "b": 4.222, "c": 7.149, "beta": 108.05}, "sites": [["Mn", "2e", 0.1166, 0.25, 0.118], ["Mn", "2e", 0.2985, 0.25, 0.5248], ["Te", "2e", 0.0035, 0.25, 0.7195], ["Te", "2e", 0.5023, 0.25, 0.2508]]}}, "values": {"formation_energy_eV_per_atom": -0.523, "energy_above_hull_meV_per_atom": 45, "cohesive_energy_eV_per_atom": 3.51, "band_gap_eV": 1.81, "gap_is_direct": false, "least_direct_gap_eV": 1.89, "density_g_per_cm3": 5.09, "volume_Å3_per_atom": 29.77, "magnetic_order": "antiferromagnetic", "kind_of_order_is_decided_in_this_method": true, "net_moment_μB_per_formula_unit": 0.0, "formation_energy_with_spin_orbit_eV_per_atom": -0.514, "band_gap_with_spin_orbit_eV": 1.67, "dimensions_of_bonding": 3, "is_polar": false, "nearest_neighbours_Å": {"Mn–Te": 2.71}, "neighbours": {"Mn": "4 Te (2 at 2.71, 1 at 2.72 and 1 at 2.73 Å) and 2 Mn at 3.19 Å [MnTe₄ tetrahedron, angles 107 to 113°]", "Te": "4 Mn (2 at 2.71, 1 at 2.72 and 1 at 2.73 Å)"}, "lowest_mixture_of_other_formulas": [{"formula": "Mn5Te4", "space_group": "I4/m", "share_of_atoms": 0.562, "formation_energy_eV_per_atom": -0.4, "structure_is_by_analogy": true}, {"formula": "Mn3Te4", "space_group": "C2/m", "share_of_atoms": 0.438, "formation_energy_eV_per_atom": -0.476, "structure_is_by_analogy": true}], "energy_above_that_mixture_meV_per_atom": -90}, "measured": ["Measured on MnTe (P63/mmc): band gap 1.3 eV (approximate).", "Measured on MnTe (NiAs type, P63/mmc): band gap 1.3 eV (bulk crystal).", "Measured on MnTe (P63/mmc): cohesive energy 585 kJ/mol (heats of formation).", "Measured on MnTe (P63/mmc): cohesive energy 585 kJ/mol, or 3.03 eV per atom (heats of formation).", "Measured on MnTe (hexagonal, P63/mmc): density 6 g/cm³ (298 K).", "Measured on MnTe (P63/mmc): formation enthalpy -109 kJ/mol, or -0.563 eV per atom (at 298 K, from electromotive forces at 300–450 K).", "Measured on MnTe (P63/mmc): formation enthalpy -109 kJ/mol (at 298 K, from electromotive forces at 300–450 K).", "Measured on MnTe (P63/mmc): formation enthalpy -111.3 kJ/mol (powder, 298 K, calorimetry).", "Measured on MnTe (B8, P63/mmc): optical gap 1.3 eV.", "Measured on MnTe (NiAs type, P63/mmc): smallest direct gap 1.3 eV (approximate).", "Measured on MnTe (P63/mmc): volume 26.62 Å³/atom (diffraction).", "Measured on MnTe (P63/mmc): volume 24.89 Å³/atom (diffraction).", "Measured on MnTe (P63/mmc): volume 25.25 Å³/atom (diffraction)."], "notes_on_the_results": {"notes": ["The crystal's relaxation moved far from the starting structure.", "The crystal's relaxation began in space group P2_1/m with 8 atoms in the primitive cell, and ended within 0.03 Å of the higher symmetry of space group Pnma.", "Through its 4 Te, Mn shares edges with 2 Mn, and corners with 8 Mn (Mn–Te–Mn 101 to 121°).", "The crystal lies 45 meV per atom above another structure of this formula, one from our own calculations in space group P4/nmm. That structure has a formation energy of −0.568 eV per atom and 29.0 Å³ per atom, and is listed with 4 atoms in its primitive cell. On its own mesh of k-points, that structure's gap is 1.4 eV in r²SCAN+rVV10 (a full calculation may find another magnetic order, and a gap that differs by about 1 eV).", "Another structure of this formula, a measured one (COD 1537607) in space group P6_3/mmc, lies 33 meV per atom below the crystal.", "The band gap is indirect, from Γ to a point near k = (0, 0.36, 0.5). The least direct gap lies at Γ. Here k is in the reciprocal axes of the conventional cell."], "on_the_method": {"known_error": "On compounds with a large volume per atom in our tests, it missed measured formation enthalpies by 0.06 eV per atom and volumes by 1.7% on average. Its competing phases and elements may have used any of our builds. Put on one zero, their energies agreed within 0.13 meV per atom in nine of ten, but about one magnetic run in fifty ended in another state."}}, "run_times": {"relaxation_and_ground_state": ["The learned potential PET-OMat, first guess at the structure, which DFT may not use (8 atoms): 9 s on 4 vCPUs (AMD EPYC).", "r²SCAN+rVV10 single point, 7 runs (8 atoms, spin-polarised): from 17 s to 30 s (both of those: 72 k-points, light settings) on 4 vCPUs (Intel Xeon), summing to 2.9 min.", "r²SCAN+rVV10 single point, 18 runs (spin-polarised): from 6 s (8 atoms, 96 k-points, light settings) to 24 s (8 atoms, 240 k-points, light settings) on 16 vCPUs, summing to 4.4 min.", "r²SCAN+rVV10 relaxation, 6 runs (8 atoms, spin-polarised): from 18 s (48 k-points, 6 steps) to 56 s (200 k-points, 12 steps) on 16 vCPUs (Intel Xeon), summing to 2.9 min.", "r²SCAN+rVV10 single point with band energies, 2 runs (8 atoms, 168 k-points, spin-polarised): 11 s (bands at 23 k-points) and 17 s (bands at 95 k-points) on 16 vCPUs (AMD EPYC).", "r²SCAN+rVV10 single point with band energies (8 atoms, 24 k-points, bands at 14 k-points, spin-polarised): 27 s on 4 vCPUs (Intel Xeon).", "r²SCAN+rVV10+SOC single point with band energies, 2 runs (8 atoms, 24 k-points): 13 s (bands at 14 k-points) and 22 s (with a search for the band edges over many further k-points) on 16 vCPUs (Intel Xeon).", "Together these used 2.5 vCPU-hours."]}}